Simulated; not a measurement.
{"formula": "LaY3Sc4O12", "space_group": "Pm", "property": "Pockels effect", "method": {"name": "r²SCAN perturbation theory for χ⁽²⁾, the Raman tensors, the Born charges and the vibrations at Γ, in a clamped cell at 0 K and at low optical frequency", "program": "The DFT code, with our own scripts for combining those by Veithen, Gonze and Ghosez's formula", "known_error": "In our tests on ten bulk crystals with gaps over 1.5 eV in r²SCAN, a main entry was typically 16% from the measured one and 0.6 to 1.3 times it, but three or four times off against films of AlN and GaN, and other entries were rougher."}, "notes": ["r is in Voigt's notation, with x, y and z along a, b and c. Symmetry gives the entries that aren't listed, and all change sign in the inverted crystal.", "Each largest value is over all polarisations of the light and directions of the field. The field's sense, which isn't given, is the one that makes r positive, and its parts' signs follow that.", "A field E changes the refractive index n by −n³rE/2.", "The electrons' and the ions' parts are given for the six largest entries only.", "The remaining notes are on the crystal's structure and ground state.", "The gap in r²SCAN is typically 20 to 30% too narrow, by our tests."], "values": {"largest_r_pm_per_V": 0.7, "largest_n3r_pm_per_V": 6.34, "largest_n3r_over_the_permittivity_along_the_field_pm_per_V": 0.22, "of_the_largest_r": {"light_polarised": "at θ = 72° from z and φ = 121° from x", "field": "at θ = 64° from z and φ = −112° from x", "electrons_part_pm_per_V": 0.05, "ions_part_pm_per_V": 0.65, "clamped_permittivity_along_the_field": 30.7, "vibrations_that_give_most": [{"frequency_cm-1": 114, "part_pm_per_V": 0.62, "kinetic_energy": "57% on O and 34% on Y"}]}, "of_the_largest_n3r_over_the_permittivity": {"light_polarised": "at θ = 83° from z and φ = 120° from x", "field": "at θ = 37° from z and φ = −129° from x", "refractive_index": 2.082, "r_pm_per_V": 0.65, "electrons_part_pm_per_V": 0.03, "ions_part_pm_per_V": 0.62, "clamped_permittivity_along_the_field": 26.4, "vibrations_that_give_most": [{"frequency_cm-1": 114, "part_pm_per_V": 0.3, "kinetic_energy": "57% on O and 34% on Y"}, {"frequency_cm-1": 318, "part_pm_per_V": 0.3, "kinetic_energy": "85% on O and 12% on Sc"}]}, "r_pm_per_V": {"r42": -0.49, "r23": 0.48, "r62": 0.41, "r21": -0.36, "r33": -0.35, "r13": 0.28, "r11": -0.28, "r51": -0.18, "r53": 0.13, "r31": 0.09}, "electrons_parts_pm_per_V": {"r42": 0.0, "r23": 0.0, "r62": 0.06, "r21": 0.06, "r33": -0.06, "r13": 0.06}, "ions_parts_pm_per_V": {"r42": -0.49, "r23": 0.48, "r62": 0.35, "r21": -0.42, "r33": -0.29, "r13": 0.22}, "refractive_indices_for_light_polarised": {"along b": 2.07, "at θ = 28° from z and φ = 180° from x": 2.114, "at θ = 62° from z and φ = 0° from x": 2.123}}, "structure": {"cell": {"a": 5.485, "b": 7.959, "c": 5.741, "beta": 90.03}, "sites": [["La", "1a", -0.0026, 0, -0.0031], ["Y", "1a", 0.4645, 0, 0.5071], ["Y", "1b", 0.5029, 0.5, 0.3874], ["Y", "1b", 0.9655, 0.5, 0.8802], ["Sc", "2c", 0.4833, 0.255, 0.9462], ["Sc", "2c", 0.9872, 0.2538, 0.4437], ["O", "1a", 0.5825, 0, 0.8931], ["O", "1a", 0.8588, 0, 0.4116], ["O", "1b", 0.115, 0.5, 0.5], ["O", "1b", 0.3539, 0.5, 0.0059], ["O", "2c", 0.1847, 0.1944, 0.7431], ["O", "2c", 0.3008, 0.1888, 0.2579], ["O", "2c", 0.6844, 0.3206, 0.645], ["O", "2c", 0.7941, 0.3178, 0.139]], "relaxed_in": "r²SCAN", "starting_structure": "a calculated one from the Materials Project"}, "ground_state": {"method": "r²SCAN", "program": "dft", "energy_above_hull_meV_per_atom": 20, "magnetic_order": "none"}, "notes_on_the_results": {"notes": ["The electrons' response keeps r²SCAN's own gap, which is about 4.8 eV on its k-mesh, though a mesh can miss the band edges. The cell is clamped, as above its acoustic resonances, so the part that a piezoelectric strain adds is left out.", "The product n³r is largest for about the same light and field as r."]}, "run_times": {"this_property": ["r²SCAN DFPT Raman tensors and χ⁽²⁾ with their ground state (20 atoms, 18 k-points, 48-point k-mesh for the density and further k-points of its own for the field's response): 2.4 min on 16 vCPUs (Intel Xeon).", "r²SCAN DFPT Γ-point phonons, permittivity and Born charges with their ground state (20 atoms, 36 k-points, further k-points of its own for the field's response): 3.3 min on 4 vCPUs (Intel Xeon 6975P-C).", "Together these used 51 vCPU-minutes."]}}